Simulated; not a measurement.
{"formula": "DyCo(CN)6", "space_group": "P6_3/mmc", "property": "surface energy and band edges", "of": {"face": "(0 0 0 1)", "terminations": ["half a plane of Co, with 3 C at 1.08 Å beneath it as cut", "half a plane of Co, with 3 C at 1.08 Å beneath it as cut"]}, "method": {"name": "r²SCAN on a slab, with HSE06 for the band edges that are marked so", "program": "our DFT code", "known_error": "In our tests on ten faces, ionisation energies were on average 0.4 eV off in HSE06 and 0.8 in r²SCAN, and up to 1.1 and 1.7 too low (MgO), and seven faces' affinities 0.3 and 0.4 eV off on average, and up to 0.9 and 1.2; the surface energy is untested."}, "notes": ["The slab has no spin, so any moment that Co would take up at the face is left out.", "The band edges are the crystal's own, and leave out the face's states in the gap, which either side may hold.", "The cut leaves half of one plane on each side, and a face that ends in a whole plane can have very different values.", "The cut breaks 6.3 Co–C (1.87 Å) bonds per nm², for the two new faces together.", "The slab's two sides end in the same planes, but their atoms may lie differently, so its energy and stress are their means, and any pair of numbers has one for each.", "The band edges leave out the 4f levels of Dy, which may really lie in the gap and set the ionisation energy or the affinity.", "The slab is bare and stoichiometric. A learned potential (PET-OMat) chose its cut and starting positions, from which r²SCAN relaxed it, with its middle held. A reconstruction may have been missed.", "The remaining notes are on the crystal's structure and ground state.", "Dy is calculated as trivalent, with its 4f electrons held in the core, so their moment and levels are left out. Its PAW file is pslibrary's, regenerated with an added f projector that was set by agreement with VASP.", "The gap in r²SCAN is usually too narrow, but the 4f levels that are left out, above all Pr's and Tb's, can really lie inside a wide gap, and make the real one narrower still.", "r²SCAN puts the magnetic metals Cr, Fe and Co too low in energy beside many of their compounds, so this crystal's energy above the hull may be too high."], "caution": "Some of these results are doubtful; see the notes after them.", "structure": {"cell": {"a": 7.413, "c": 12.983}, "sites": [["Dy", "2c", "1/3", "2/3", 0.25], ["Co", "2a", 0, 0, 0], ["C", "12k", 0.1183, 0.2366, 0.0834], ["N", "12k", 0.191, 0.382, 0.1362]], "relaxed_in": "r²SCAN", "starting_structure": "a measured one from the Crystallography Open Database", "slab": {"atoms": 112, "thickness_A": 26.0, "surface_cell": {"a": 7.41, "b": 12.84, "gamma": 90.0}}}, "values": {"mean_surface_energy_J_per_m2": 0.89, "ionisation_energy_eV": [7.49, 7.46], "electron_affinity_eV": [2.75, 2.71], "ionisation_energy_hse06_eV": [8.63, 8.61], "electron_affinity_hse06_eV": [2.53, 2.5], "filled_surface_states_above_valence_top_eV": 2.79, "empty_surface_states_below_conduction_bottom_eV": 1.69, "mean_tensile_surface_stress_averaged_over_directions_N_per_m": 0.2, "outer_atoms_move_out_from_slab_middle_A": [{"Co": -0.81}, {"Co": -0.6}]}, "ground_state": {"method": "r²SCAN", "program": "our DFT code", "energy_above_hull_meV_per_atom": 237, "magnetic_order_without_4f_moments": "none"}, "notes_on_the_results": {"notes": ["Relaxing moves C atoms by up to 1.3 Å, so the values are of a face that has rearranged, and may no longer end as it was cut.", "The band edges in HSE06 rest on its gap for the crystal, of 6.11 eV. If this gap lies between the filled and the empty d levels of Co, HSE06 may overstate it, since in pyrite it sets such levels over 1 eV farther apart than GW does (Zhang and Jiang, 2021, Front. Chem. 9, 747972)."]}, "run_times": {"this_property": ["The learned potential PET-OMat, first guess at the structure, which DFT may not use (28 atoms): 11 s on 4 vCPUs (Intel Xeon).", "The learned potential PET-OMat, screening and relaxations of candidate slabs, 4 runs: from 3.5 min (at most 128 atoms, 1 face) to 14 min (at most 128 atoms, 11 faces) on 16 vCPUs (AMD EPYC), summing to 28 min.", "Our DFT code, r²SCAN relaxation in a fixed cell, 7 runs (cell with vacuum): from 43 s (56 atoms, 6 k-points, 7 steps) to 2.5 min (112 atoms, 6 k-points, 8 steps) on 16 vCPUs (AMD EPYC), summing to 9.4 min.", "Our DFT code, r²SCAN single point, 10 runs: from 13 s (56 atoms, 36 k-points) to 2.8 min (112 atoms, 12 k-points, cell with vacuum) on 16 vCPUs (AMD EPYC), summing to 9.0 min.", "Our DFT code, r²SCAN single point, 2 runs: 25 s (28 atoms, 24 k-points) and 27 s (56 atoms, 2 k-points, cell with vacuum) on 4 vCPUs.", "Our DFT code, r²SCAN single point with band energies, 3 runs (cell with vacuum): from 46 s (84 atoms, 6 k-points, bands at 14 k-points) to 4.1 min (112 atoms, 12 k-points, bands at 17 k-points) on 16 vCPUs (AMD EPYC), summing to 8.0 min.", "Our DFT code, r²SCAN single point with band energies (28 atoms, 18 k-points, bands at 1 k-point): 16 s on 4 vCPUs (Intel Xeon).", "Our DFT code, HSE06 single point with band energies (28 atoms, 18 k-points, bands at 1 k-point): 3.3 min on 16 vCPUs (AMD EPYC).", "Our DFT code, HSE06 single point (84 atoms, 4 k-points, cell with vacuum): 3.6 h on 32 vCPUs (Intel Xeon).", "Our DFT code, HSE06 single point, 2 runs (56 atoms, cell with vacuum): 7.6 min (2 k-points) and 56 min (6 k-points) on 16 vCPUs (AMD EPYC).", "Together these used 147 vCPU-hours.", "These runs were for 3 cuts of its faces together."]}}